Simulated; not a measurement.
{"formula": "Ba2ZnTeO6", "space_group": "Fm-3m", "property": "lattice thermal conductivity", "of": {"temperature_K": 600}, "method": {"name": "the phonons' Boltzmann equation with three-phonon, four-phonon and isotope scattering, and wave-like tunnelling between branches, on forces from r²SCAN", "program": "The DFT code, phono3py 4.13 and FourPhonon 1.3, with our own scripts for the force constants", "known_error": "In our test of r²SCAN near 300 K on 7 crystals with such strongly damped phonons, it was typically a factor of 1.4 from the measured value, and mostly too low."}, "notes": ["The crystal is taken as perfectly ordered, and any mixing of its elements on one kind of site, as in a solid solution, would usually lower the conductivity, and greatly if their masses differ widely.", "The conductivity is a mean over directions, for the perfect lattice as it is at 0 K, whether or not that survives to this temperature.", "The force constants were fitted to the forces in 52 randomly displaced supercells, with Born charges found by perturbation theory with r²SCAN.", "The strongest bonds set the cubic forces' share, which says little of a loosely held atom.", "The carriers' medians are weighted by the heat that each mode carries, and that of the free path needn't be the product of the other two. These medians follow whichever modes still carry the heat, so more scattering can raise them.", "Branches are counted from the lowest at each wavevector.", "The phonons' mesh has 729 wavevectors, and a listed mode's share of the heat is that of all its equivalent wavevectors together. The modes nearest Γ also stand for the longer waves that the mesh misses, so their shares, and those of the lowest frequencies, depend on the mesh. The four-phonon rates are sampled at random, so the lifetime and share of a mode that is scattered mostly that way can be far off.", "Tunnelling between branches is in the conductivity, and is left out of the shares of the heat and of the medians.", "The grains' walls are taken to scatter every phonon.", "Wavevectors q are in the reciprocal axes of the conventional cell.", "The values leave out spin–orbit coupling.", "The remaining notes are on the crystal's structure and ground state.", "The gap of an oxide of Zn, Cd, In or tetravalent Sn in r²SCAN is often half the real one."], "caution": "Some of these results are doubtful; see the notes after them.", "structure": {"cell": {"a": 8.148}, "sites": [["Ba", "8c", 0.25, 0.25, 0.25], ["Zn", "4a", 0, 0, 0], ["Te", "4b", 0.5, 0.5, 0.5], ["O", "24e", 0.2617, 0, 0]], "relaxed_in": "r²SCAN", "starting_structure": "a calculated one from the Materials Project"}, "values": {"conductivity_W_per_m_K": 2.3, "isotopically_pure_conductivity_W_per_m_K": 2.3, "conductivity_in_100_nm_grains_W_per_m_K": 2.0, "frequency_below_which_heat_is_carried_in_100_nm_grains_cm-1": {"50%": 84, "90%": 524}, "percent_of_heat_by_the_lowest_three_branches_in_100_nm_grains": 60, "lattice_thermal_diffusivity_mm2_per_s": 0.79, "isochoric_heat_capacity_MJ_per_m3_K": 2.9, "heat_carriers": {"median_free_path_nm": 6.6, "median_speed_km_per_s": 3.1, "median_lifetime_ps": 2.3, "percent_of_heat_capacity_that_carries_half_the_heat": 1.3}, "frequency_below_which_heat_is_carried_cm-1": {"50%": 81, "90%": 495}, "percent_of_heat_by_frequency_cm-1": {"0 to 100": 62, "100 to 200": 21, "200 to 300": 3, "300 to 400": 1, "400 to 500": 2, "500 to 600": 10}, "percent_of_heat_by_branch": {"1": 16, "2": 24, "3": 25, "4": 1, "5": 1, "6": 2, "7 to 30": 31}, "modes_that_carry_the_most_heat": [{"branch": 3, "at": "q = (1/9, 1/9, 1/9)", "equivalent_wavevectors": 8, "frequency_cm-1": 47, "speed_km_per_s": 5.8, "lifetime_ps": 9.3, "percent_of_heat": 10.1}, {"branch": 3, "at": "q = (1/3, 1/9, 1/9)", "equivalent_wavevectors": 24, "frequency_cm-1": 81, "speed_km_per_s": 5.0, "lifetime_ps": 2.8, "percent_of_heat": 4.7}, {"branch": 2, "at": "q = (2/9, 0, 0)", "equivalent_wavevectors": 6, "frequency_cm-1": 33, "speed_km_per_s": 3.5, "lifetime_ps": 15, "percent_of_heat": 4.0}, {"branch": 1, "at": "q = (2/9, 0, 0)", "equivalent_wavevectors": 6, "frequency_cm-1": 33, "speed_km_per_s": 3.5, "lifetime_ps": 15, "percent_of_heat": 4.0}, {"branch": 2, "at": "q = (2/9, 2/9, 0)", "equivalent_wavevectors": 12, "frequency_cm-1": 46, "speed_km_per_s": 3.4, "lifetime_ps": 9.4, "percent_of_heat": 3.9}, {"branch": 3, "at": "q = (2/9, 2/9, 0)", "equivalent_wavevectors": 12, "frequency_cm-1": 72, "speed_km_per_s": 5.2, "lifetime_ps": 3.0, "percent_of_heat": 2.9}, {"branch": 2, "at": "q = (1/3, 1/9, 1/9)", "equivalent_wavevectors": 24, "frequency_cm-1": 49, "speed_km_per_s": 3.1, "lifetime_ps": 4.3, "percent_of_heat": 2.8}, {"branch": 3, "at": "q = (2/9, 2/9, 2/9)", "equivalent_wavevectors": 8, "frequency_cm-1": 90, "speed_km_per_s": 4.8, "lifetime_ps": 4.0, "percent_of_heat": 2.0}], "heat_capacity_weighted_anharmonic_linewidth_percent_of_frequency": 5.3, "cubic_forces_at_classical_thermal_displacements_percent_of_harmonic": 22, "four_phonon_percent_of_heat_carrying_phonons_scattering": 20, "tunnelling_percent_of_conductivity": 16}, "ground_state": {"method": "r²SCAN", "program": "dft", "energy_above_hull_meV_per_atom": 0, "magnetic_order": "none"}, "notes_on_the_results": {"notes": ["The conductivity would be 28% higher without four-phonon scattering, and 1% higher in the relaxation-time approximation.", "Our own correction for the longest sound waves, which phono3py's mesh samples poorly, gives 10% of the conductivity.", "Tunnelling isn't calculated again for the mean values without four-phonon scattering, with one isotope of each element and in grains, but is held at 0.37 W/(m K).", "By the fitted force constants, the lowest optical mode at Γ is 126 cm⁻¹, with 100% of its kinetic energy on Ba; and the lowest mode of the waves that double the cell, at L, is 80 cm⁻¹, moving the atoms mostly across the wavevector, with 58% of its kinetic energy on Ba, 25% on Te and 17% on O.", "At 600 K its phonons are strongly damped. Heat then also shifts their frequencies, which is left out, and can change the value by a third or more.", "A separate calculation of its harmonic spectrum, by frozen waves, found no imaginary mode at its own wavevectors."]}, "run_times": {"this_property": ["Drawing of randomly displaced supercells: 1 s on 4 vCPUs (AMD EPYC).", "r²SCAN single point, 24 runs: from 7 s to 18 s (both of those: 50 atoms, 9 k-points) on 16 vCPUs, summing to 4.3 min.", "r²SCAN single point, 32 runs: from 15 s (30 atoms, 12 k-points) to 27 s (40 atoms, 12 k-points) on 4 vCPUs (AMD EPYC), summing to 10 min.", "r²SCAN DFPT permittivity and Born charges with their ground state (10 atoms, 5×5×5 k-mesh, further k-points of its own for the field's response): 29 s on 4 vCPUs (Intel Xeon 6975P-C).", "phono3py and FourPhonon, phonon Boltzmann transport with three-phonon scattering and randomly sampled four-phonon processes, after a fit of force constants to given forces (10 atoms, 729 three-phonon q-points): 50 s on 16 vCPUs (AMD EPYC).", "Together these used 2.1 vCPU-hours."]}}